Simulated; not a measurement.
{"material": "RuAl(110) on W₂B(101) (CuAl₂ structure)", "family": "metal films on borides", "design": {"metal": "RuAl(110)", "substrate": "W2B(101)"}, "interface": "RuAl(110) on W₂B(101) (CuAl₂ structure)", "metal_structure": "caesium chloride", "model": "A clean film on a clean face, at 0 K. It is strained to a common cell with at least six of its atoms to a layer, and never to a smaller one or a multiple of that, even where the two lattices match, so it usually meets the face at many different sites. The work of adhesion is the work to part them, or twice the metal's surface energy if that is less. The contact angle follows from it by the Young–Dupré equation.", "method": "r²SCAN+rVV10 with PAW at 450 eV, in the DFT code. The learned potential PET-MAD searched for the face's reconstruction and the film's placing, and DFT relaxed the lowest that it found, with the ceramic's lower half held and the film's outer layers rigid. There is no dipole correction. Each material's crystal and surface energy, and an insulator's band edges, were calculated once beforehand, and aren't among this design's timed runs.", "check_against_measurements": {"summary": "The work of adhesion was compared with published wetting, mostly read at second hand (Samsonov 1973, Passerone 2006 and 2007, and others). Nearly all is of liquid drops, whose works were divided by 0.78, the median ratio of the liquids' measured tensions to the calculated surface energies. On 18 pairs, changes were 1.21 J/m² off, against 1.36 for predicting none. All 18 were calculated to wet fully, though 13 were measured at over 90°, perhaps on oxidised faces. Each value is then twice the metal's surface energy, whatever the substrate. With one disputed pair, Cu on TiB₂, the method is no better than predicting no change. The height is unchecked. Those pairs are all on TiB₂, ZrB₂ and HfB₂, so the other borides are unchecked, as are films of Sb, Bi and compounds.", "properties": {"work of adhesion": {"bar": "missed, with an error in a change of 1.21 J/m² where at most 0.45 was allowed, and 55% of signs right where 80% were needed", "least_change_taken_as_resolved": "1.3 J/m²"}}}, "warnings": ["The film is perfectly ordered, and none of its elements is let gather at a face. Its contact angle is only formal."], "work_of_adhesion_J_per_m2": 4.8, "work_to_part_J_per_m2": 4.8, "work_to_part_before_sides_relax_J_per_m2": 5.63, "work_to_part_by_PET_MAD_J_per_m2": 4.12, "given_back_as_sides_relax_J_per_m2": {"film": 0.61, "ceramic": 0.22}, "contact_angle_degrees": 39, "metal_surface_energy_J_per_m2": 2.7, "ceramic_surface_energy_mean_of_both_faces_J_per_m2": 3.9, "first_layer_above_highest_ceramic_atom_angstrom": 2.02, "first_layer_to_nearest_ceramic_atom": {"Al–W": {"least_angstrom": 2.47, "mean_angstrom": 2.66, "film_atoms": 8, "film_atoms_near_the_least": 7, "near_means_within_angstrom": 0.35}, "Al–B": {"least_angstrom": 3.03, "mean_angstrom": 3.4, "film_atoms": 8, "film_atoms_near_the_least": 4, "near_means_within_angstrom": 0.35}, "Ru–W": {"least_angstrom": 2.46, "mean_angstrom": 2.61, "film_atoms": 8, "film_atoms_near_the_least": 8, "near_means_within_angstrom": 0.35}, "Ru–B": {"least_angstrom": 2.16, "mean_angstrom": 2.41, "film_atoms": 8, "film_atoms_near_the_least": 6, "near_means_within_angstrom": 0.35}}, "in_the_top_angstrom_of_a_cell_of_the_bare_face": "2 W and 1 B", "area_angstrom2": 101.4, "film_principal_strains": [0.0509, -0.038], "angle_as_laid_between_film_shortest_in_plane_bond_and_face_shortest_repeat_degrees": 18.2, "k_mesh": [4, 2, 1], "crystals": ["W₂B is indexed in I4/mcm, with a = 5.551 Å, c = 4.748 Å, as DFT relaxed it. It started from the Crystallography Open Database's entry 1511333, which PET-MAD relaxed first.", "RuAl is indexed in Pm-3m, with a = 2.977 Å, as DFT relaxed it. It started from the Crystallography Open Database's entry 1527371, which PET-MAD relaxed first."], "structure_relaxed_by_PET_MAD": {"cell_angstrom": [[-5.816, 4.42, 0.0], [-11.304, -8.839, 0.0], [0.0, 0.0, 28.802]], "elements": ["W", "W", "W", "W", "W", "B", "B", "B", "B", "B", "W", "W", "W", "W", "W", "W", "W", "W", "W", "W", "B", "B", "B", "B", "B", "W", "W", "W", "W", "W", "W", "W", "W", "W", "W", "B", "B", "B", "B", "B", "W", "W", "W", "W", "W", "W", "W", "W", "W", "W", "B", "B", "B", "B", "B", "W", "W", "W", "W", "W", "W", "W", "W", "W", "W", "B", "B", "B", "B", "B", "W", "W", "W", "W", "W", "W", "W", "W", "W", "W", "B", "B", "B", "B", "B", "W", "W", "W", "W", "W", "Al", "Al", "Al", "Al", "Al", "Al", "Al", "Al", "Ru", "Ru", "Ru", "Ru", "Ru", "Ru", "Ru", "Ru", "Al", "Al", "Al", "Al", "Al", "Al", "Al", "Al", "Ru", "Ru", "Ru", "Ru", "Ru", "Ru", "Ru", "Ru", "Al", "Al", "Al", "Al", "Al", "Al", "Al", "Al", "Ru", "Ru", "Ru", "Ru", "Ru", "Ru", "Ru", "Ru", "Al", "Al", "Al", "Al", "Al", "Al", "Al", "Al", "Ru", "Ru", "Ru", "Ru", "Ru", "Ru", "Ru", "Ru"], "positions_angstrom": [[-10.026, -0.586, 5.5], [-5.439, -0.586, 5.5], [-0.852, -0.586, 5.5], [-13.385, -5.006, 5.5], [-8.797, -5.006, 5.5], [-12.243, -1.138, 5.567], [-7.656, -1.138, 5.567], [-3.068, -1.138, 5.567], [-15.601, -5.557, 5.567], [-11.014, -5.557, 5.567], [-11.164, -3.251, 5.92], [-6.576, -3.251, 5.92], [-7.805, 1.168, 5.92], [-3.218, 1.168, 5.92], [-9.935, -7.671, 5.92], [-8.857, -2.546, 7.037], [-4.27, -2.546, 7.037], [-5.499, 1.873, 7.037], [-12.216, -6.966, 7.037], [-13.444, -2.546, 7.037], [-7.681, -4.597, 7.468], [-8.91, -0.177, 7.468], [-4.323, -0.177, 7.468], [-16.856, -4.597, 7.468], [-12.269, -4.597, 7.468], [-11.193, -0.774, 7.722], [-6.605, -0.774, 7.722], [-2.018, -0.774, 7.722], [-14.551, -5.193, 7.722], [-9.964, -5.193, 7.722], [-11.18, -3.137, 8.917], [-6.592, -3.137, 8.917], [-7.821, 1.282, 8.917], [-3.234, 1.282, 8.917], [-9.951, -7.557, 8.917], [-8.888, -3.704, 9.205], [-10.117, 0.716, 9.205], [-5.53, 0.716, 9.205], [-0.942, 0.716, 9.205], [-13.475, -3.704, 9.205], [-8.964, -1.344, 9.494], [-4.377, -1.344, 9.494], [-5.606, 3.076, 9.494], [-12.322, -5.764, 9.494], [-7.735, -5.764, 9.494], [-11.269, -0.704, 10.728], [-6.667, -0.726, 10.751], [-2.082, -0.713, 10.749], [-14.636, -5.116, 10.723], [-10.026, -5.138, 10.739], [-10.115, -2.781, 11.015], [-5.502, -2.794, 11.038], [-6.745, 1.647, 11.045], [-2.192, 1.646, 11.054], [-14.697, -2.77, 11.053], [-12.416, -3.347, 11.3], [-7.794, -3.361, 11.323], [-9.03, 1.075, 11.318], [-4.466, 1.054, 11.307], [-11.172, -7.771, 11.322], [-9.024, -1.292, 12.481], [-4.436, -1.309, 12.552], [-5.657, 3.135, 12.564], [-12.397, -5.697, 12.48], [-7.788, -5.717, 12.574], [-11.327, -1.906, 12.744], [-6.786, -1.852, 12.889], [-7.984, 2.534, 12.848], [-3.362, 2.499, 12.717], [-10.132, -6.264, 12.844], [-10.118, -3.887, 13.114], [-5.573, -3.947, 13.198], [-6.742, 0.532, 13.159], [-2.205, 0.496, 13.167], [-14.77, -3.926, 13.188], [-12.429, -3.306, 14.404], [-7.87, -3.286, 14.46], [-9.033, 1.037, 14.446], [-4.462, 1.137, 14.467], [-11.281, -7.592, 14.444], [-12.505, -0.885, 14.857], [-7.817, -1.011, 14.419], [-3.308, -0.963, 14.629], [-4.6, 3.654, 14.813], [-11.24, -5.321, 14.439], [-10.199, -1.525, 14.764], [-5.551, -1.518, 14.848], [-6.805, 2.997, 14.865], [-13.65, -5.83, 14.767], [-8.966, -5.902, 14.861], [-22.83, -6.559, 17.261], [-18.478, -5.431, 17.298], [-26.314, -10.446, 17.31], [-21.927, -9.169, 17.086], [-23.538, -3.723, 16.756], [-30.448, -11.611, 17.049], [-25.388, -13.055, 16.951], [-27.006, -7.721, 16.907], [-25.276, -5.717, 16.57], [-21.022, -4.619, 16.769], [-28.772, -9.672, 16.582], [-24.531, -8.534, 16.832], [-20.254, -7.21, 16.846], [-15.787, -6.244, 16.709], [-27.97, -12.486, 16.846], [-23.651, -11.098, 16.724], [-24.877, -7.057, 19.029], [-20.6, -5.958, 19.113], [-28.368, -10.955, 19.041], [-24.087, -9.861, 19.098], [-19.829, -8.748, 18.989], [-21.311, -3.205, 19.022], [-27.577, -13.762, 19.087], [-29.116, -8.198, 18.974], [-23.125, -5.085, 19.09], [-18.812, -4.029, 19.154], [-26.627, -8.981, 19.12], [-22.343, -7.922, 19.143], [-18.034, -6.869, 19.113], [-30.865, -10.118, 19.04], [-25.811, -11.83, 19.132], [-21.562, -10.685, 19.039], [-22.707, -6.534, 21.197], [-18.426, -5.429, 21.197], [-26.219, -10.401, 21.197], [-21.939, -9.296, 21.197], [-23.475, -3.772, 21.197], [-30.499, -11.506, 21.197], [-25.451, -13.163, 21.197], [-26.987, -7.639, 21.197], [-25.231, -5.705, 21.197], [-20.951, -4.6, 21.197], [-28.743, -9.572, 21.197], [-24.463, -8.467, 21.197], [-20.182, -7.362, 21.197], [-15.902, -6.257, 21.197], [-27.975, -12.334, 21.197], [-23.695, -11.23, 21.197], [-24.847, -7.086, 23.302], [-20.566, -5.981, 23.302], [-28.359, -10.953, 23.302], [-24.078, -9.848, 23.302], [-19.798, -8.744, 23.302], [-21.334, -3.219, 23.302], [-27.591, -13.716, 23.302], [-29.127, -8.191, 23.302], [-23.091, -5.153, 23.302], [-18.811, -4.048, 23.302], [-26.603, -9.02, 23.302], [-22.323, -7.915, 23.302], [-18.043, -6.81, 23.302], [-30.883, -10.125, 23.302], [-25.835, -11.782, 23.302], [-21.555, -10.677, 23.302]]}, "structure_relaxed_by_DFT": {"cell_angstrom": [[-5.816, 4.42, 0.0], [-11.304, -8.839, 0.0], [0.0, 0.0, 28.802]], "elements": ["W", "W", "W", "W", "W", "B", "B", "B", "B", "B", "W", "W", "W", "W", "W", "W", "W", "W", "W", "W", "B", "B", "B", "B", "B", "W", "W", "W", "W", "W", "W", "W", "W", "W", "W", "B", "B", "B", "B", "B", "W", "W", "W", "W", "W", "W", "W", "W", "W", "W", "B", "B", "B", "B", "B", "W", "W", "W", "W", "W", "W", "W", "W", "W", "W", "B", "B", "B", "B", "B", "W", "W", "W", "W", "W", "W", "W", "W", "W", "W", "B", "B", "B", "B", "B", "W", "W", "W", "W", "W", "Al", "Al", "Al", "Al", "Al", "Al", "Al", "Al", "Ru", "Ru", "Ru", "Ru", "Ru", "Ru", "Ru", "Ru", "Al", "Al", "Al", "Al", "Al", "Al", "Al", "Al", "Ru", "Ru", "Ru", "Ru", "Ru", "Ru", "Ru", "Ru", "Al", "Al", "Al", "Al", "Al", "Al", "Al", "Al", "Ru", "Ru", "Ru", "Ru", "Ru", "Ru", "Ru", "Ru", "Al", "Al", "Al", "Al", "Al", "Al", "Al", "Al", "Ru", "Ru", "Ru", "Ru", "Ru", "Ru", "Ru", "Ru"], "positions_angstrom": [[-10.026, -0.586, 5.5], [-5.439, -0.586, 5.5], [-0.852, -0.586, 5.5], [-13.385, -5.006, 5.5], [-8.797, -5.006, 5.5], [-12.243, -1.138, 5.567], [-7.656, -1.138, 5.567], [-3.068, -1.138, 5.567], [-15.601, -5.557, 5.567], [-11.014, -5.557, 5.567], [-11.164, -3.251, 5.92], [-6.576, -3.251, 5.92], [-7.805, 1.168, 5.92], [-3.218, 1.168, 5.92], [-9.935, -7.671, 5.92], [-8.857, -2.546, 7.037], [-4.27, -2.546, 7.037], [-5.499, 1.873, 7.037], [-12.216, -6.966, 7.037], [-13.444, -2.546, 7.037], [-7.681, -4.597, 7.468], [-8.91, -0.177, 7.468], [-4.323, -0.177, 7.468], [-16.856, -4.597, 7.468], [-12.269, -4.597, 7.468], [-11.193, -0.774, 7.722], [-6.605, -0.774, 7.722], [-2.018, -0.774, 7.722], [-14.551, -5.193, 7.722], [-9.964, -5.193, 7.722], [-11.18, -3.137, 8.917], [-6.592, -3.137, 8.917], [-7.821, 1.282, 8.917], [-3.234, 1.282, 8.917], [-9.951, -7.557, 8.917], [-8.888, -3.704, 9.205], [-10.117, 0.716, 9.205], [-5.53, 0.716, 9.205], [-0.942, 0.716, 9.205], [-13.475, -3.704, 9.205], [-8.964, -1.344, 9.494], [-4.377, -1.344, 9.494], [-5.606, 3.076, 9.494], [-12.322, -5.764, 9.494], [-7.735, -5.764, 9.494], [-11.269, -0.693, 10.727], [-6.669, -0.72, 10.744], [-2.087, -0.713, 10.752], [-14.637, -5.11, 10.726], [-10.031, -5.135, 10.741], [-10.114, -2.786, 10.988], [-5.505, -2.797, 11.011], [-6.729, 1.63, 10.991], [-2.176, 1.638, 11.004], [-14.693, -2.776, 11.018], [-12.416, -3.326, 11.301], [-7.8, -3.333, 11.315], [-9.033, 1.103, 11.319], [-4.455, 1.087, 11.313], [-11.178, -7.746, 11.313], [-9.05, -1.278, 12.461], [-4.471, -1.292, 12.51], [-5.707, 3.152, 12.525], [-12.432, -5.685, 12.465], [-7.822, -5.695, 12.539], [-11.364, -1.876, 12.769], [-6.819, -1.83, 12.884], [-8.063, 2.582, 12.916], [-3.425, 2.553, 12.777], [-10.197, -6.242, 12.874], [-10.144, -3.872, 13.087], [-5.595, -3.931, 13.164], [-6.787, 0.561, 13.114], [-2.229, 0.534, 13.13], [-14.789, -3.883, 13.144], [-12.46, -3.316, 14.363], [-7.902, -3.268, 14.44], [-9.087, 1.057, 14.43], [-4.517, 1.118, 14.427], [-11.313, -7.606, 14.445], [-12.536, -0.89, 14.805], [-7.841, -0.972, 14.421], [-3.324, -0.97, 14.562], [-4.617, 3.61, 14.685], [-11.251, -5.322, 14.417], [-10.225, -1.517, 14.749], [-5.594, -1.457, 14.815], [-6.808, 3.001, 14.845], [-13.662, -5.827, 14.766], [-8.983, -5.884, 14.83], [-22.791, -6.585, 17.218], [-18.476, -5.437, 17.277], [-26.307, -10.454, 17.286], [-21.887, -9.168, 17.057], [-23.53, -3.728, 16.745], [-30.412, -11.633, 17.005], [-25.356, -13.03, 16.916], [-26.989, -7.74, 16.86], [-25.232, -5.737, 16.538], [-21.035, -4.611, 16.706], [-28.734, -9.679, 16.544], [-24.543, -8.546, 16.781], [-20.221, -7.235, 16.822], [-15.706, -6.213, 16.605], [-27.97, -12.487, 16.824], [-23.626, -11.084, 16.66], [-24.857, -7.062, 18.984], [-20.601, -5.961, 19.053], [-28.358, -10.959, 18.998], [-24.076, -9.87, 19.044], [-19.828, -8.765, 18.948], [-21.3, -3.206, 18.964], [-27.568, -13.774, 19.036], [-29.11, -8.202, 18.934], [-23.113, -5.085, 19.026], [-18.807, -4.033, 19.11], [-26.615, -8.98, 19.075], [-22.336, -7.931, 19.098], [-18.03, -6.882, 19.074], [-30.855, -10.123, 18.972], [-25.8, -11.836, 19.09], [-21.554, -10.704, 18.979], [-22.703, -6.541, 21.13], [-18.423, -5.436, 21.13], [-26.215, -10.408, 21.13], [-21.935, -9.303, 21.13], [-23.471, -3.779, 21.13], [-30.495, -11.513, 21.13], [-25.447, -13.17, 21.13], [-26.983, -7.646, 21.13], [-25.227, -5.712, 21.13], [-20.947, -4.607, 21.13], [-28.739, -9.579, 21.13], [-24.459, -8.474, 21.13], [-20.179, -7.369, 21.13], [-15.899, -6.264, 21.13], [-27.971, -12.342, 21.13], [-23.691, -11.237, 21.13], [-24.843, -7.093, 23.235], [-20.563, -5.988, 23.235], [-28.355, -10.96, 23.235], [-24.075, -9.856, 23.235], [-19.795, -8.751, 23.235], [-21.331, -3.226, 23.235], [-27.587, -13.723, 23.235], [-29.123, -8.198, 23.235], [-23.087, -5.16, 23.235], [-18.807, -4.055, 23.235], [-26.599, -9.027, 23.235], [-22.319, -7.922, 23.235], [-18.039, -6.817, 23.235], [-30.879, -10.132, 23.235], [-25.831, -11.789, 23.235], [-21.551, -10.684, 23.235]]}, "run_times": ["search of a film's placings with PET-MAD (154 atoms): 255 s on 16 vCPUs (AMD EPYC).", "r²SCAN+rVV10 relaxation of a slab, 5 runs (64 to 154 atoms): 69 to 647 s each on 16 vCPUs (AMD EPYC, Intel Xeon)."]}